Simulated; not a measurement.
{"formula": "IrZnSn4", "space_group": "C2/m", "property": "optical response and colour of a metal", "method": {"name": "r²SCAN", "program": "dft", "known_error": "In our tests on 21 metals, its reflectance near 633 nm missed the measured one by 4 percentage points in the median, but by 19 to 28 in copper, TiN and AuAl₂, and in an earlier test by 38 in VN."}, "notes": ["The spectrum is that of independent particles, without local fields or spin–orbit coupling. The free electrons' damping isn't calculated, but taken as 0.1 eV. The transitions between bands are smeared by 0.1 eV, and their lifetimes, which would smooth peaks and dips, are left out.", "A reflectance is a flat surface's at normal incidence, and the colour is that of its mirror reflection in daylight. They and ε are means over polarisations. The film is free-standing and has that mean ε, and the sunlight is AM1.5G. The sphere is far smaller than the wavelength, and a value for a range is a mean over photon energy.", "The lowest plasmon is taken as the first energy at which ε₁ rises through zero with an ε₂ under 2, or under 5 if that zero is sharp. The strongest peak of energy loss can lie far higher. Over 8 eV ε₁ often grazes zero, so the plasmon can be many eV wide, and another zero could have counted. Its energy hasn't been tested against measurement.", "The remaining notes are on the crystal's structure and ground state.", "r²SCAN puts grey tin, the reference for Sn, about 0.1 eV per atom too far below white tin, the metal (against the real difference in Mehl et al., arXiv:2010.07168). So a metal's formation energy can be about 0.1 eV too high for each Sn atom, as our fit to measured intermetallics also finds, with a wide scatter. That changes its energy above the hull only where elemental Sn is a competing phase."], "structure": {"cell": {"a": 9.598, "b": 9.554, "c": 7.092, "beta": 127.31}, "sites": [["Ir", "4g", 0, 0.2471, 0], ["Zn", "4f", 0.25, 0.25, 0.5], ["Sn", "4i", 0.0059, 0, 0.2243], ["Sn", "4i", 0.3017, 0, 0.7655], ["Sn", "8j", 0.1404, 0.3436, 0.772]], "relaxed_in": "r²SCAN", "starting_structure": "a calculated one from the Alexandria database"}, "values": {"unscreened_plasma_energy_of_free_electrons_eV": 4.11, "least_unscreened_plasma_energy_over_polarisations_eV": 2.63, "polarisation_of_plasmon_and_onset": "in the direction in which the crystal conducts best", "lowest_plasmon_eV": 13.98, "interband_onset_eV": null, "reflectance_percent": {"450 nm": 62, "550 nm": 61, "633 nm": 62, "650 nm": 62}, "permittivity_at_633_nm": {"ε1": 3.0, "ε2": 32}, "interband_ε2": {"0.5 eV": 64, "0.75 eV": 43, "1 eV": 39, "1.25 eV": 34, "1.5 eV": 33, "2 eV": 31, "3 eV": 24, "5 eV": 8.5}, "colour_CIELAB": {"L*": 83, "a*": 1, "b*": -1, "C*": 1}, "sunlight_absorbed_by_an_opaque_piece_percent": 37, "daylight_through_a_10_nm_film_percent": 14, "width_of_hyperbolic_range_eV": 0.0, "absorption_of_a_small_sphere_in_water_um2_per_um3": {"400 to 700 nm": 8.8, "700 to 1350 nm": 3.1}, "mean_interband_ε2_from_800_to_2500_nm": 40}, "ground_state": {"method": "r²SCAN", "program": "dft", "energy_above_hull_meV_per_atom": 144, "magnetic_order": "none"}, "notes_on_the_results": {"notes": ["The free electrons' plasma energy is 4.11 eV (5.8 at 63° from c, 3.1 along b and 2.6 at 25° from a). The plasmon is given for light polarised in the direction in which the crystal conducts best. With the transitions between bands, the lowest plasmon lies at 13.98 eV, where that polarisation's ε₁ rises through zero and ε₂, with the free electrons' part, is 0.49.", "For light polarised in the direction in which the crystal conducts best, the ε₂ of the transitions between bands is already over 1 at 0.3 eV, the lowest energy that is looked at, so no onset is given. A clear window, in which it stays under 1 just above the plasmon, is looked for only where the plasmon lies under 5 eV.", "At 633 nm, by axis, ε is −18 + 31i at 52° from c, 12 + 31i along b and 15 + 35i at 15° from a. Depending on the polarisation, the reflectance runs from 56 to 72%, a contrast of 16 points.", "The absorption of a small sphere of it in water has no strong, clear peak between 0.5 and 5 eV, but rises to 47 μm² per μm³ by 5 eV. The sphere's plasmon needs ε₁ near −3.5 and a small ε₂.", "From 0.39 eV to 2.78 eV, ε₁ is negative for one polarisation and positive for another. But to count as hyperbolic it has to be larger in size than ε₂ in both, and no such range is 0.05 eV wide. Within that stretch it comes nearest at 0.89 eV, where ε is −43 + 62i at 62° from c and 21 + 30i at 25° from a."]}, "run_times": {"this_property": ["r²SCAN single point with independent-particle optics (12 atoms, 252 k-points, 171 bands, k·p interpolation between the k-points): 64 s on 16 vCPUs (Intel Xeon)."]}}